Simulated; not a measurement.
{"formula": "PrCr2Si2C", "space_group": "P4/mmm", "property": "plasma frequency and Fermi velocity", "method": {"name": "r²SCAN", "program": "Our DFT code and BoltzTraP2 26.3.1", "known_error": "In our tests on 28 metals, its plasma frequencies missed the measured ones by 13% in the median and were mostly too high, most of all in the magnets Fe and FeSn, at 1.7 and 2.6 times the measured."}, "notes": ["BoltzTraP2 interpolated the bands from 1887 irreducible k-points. The sums over the Fermi surface are at 300 K, without spin–orbit coupling. The plasma frequency is Drude's, unscreened. All electrons are taken to have one mean free path λ, which isn't calculated. Correlations that make electrons heavier are left out.", "These are the figures of the magnetic order that is given, and can change much with that order.", "The remaining notes are on the crystal's structure and ground state.", "Pr is calculated as trivalent, with its 4f electrons held in the core, so their moment and levels are left out. Its PAW file is pslibrary's, regenerated with an added f projector that was set by agreement with VASP.", "r²SCAN puts the magnetic metals Cr, Fe and Co too low in energy beside many of their compounds, so one that has been made can seem unstable, most of all where that element is among its competing phases.", "r²SCAN can give a metal moments that are too large, or that the real one lacks, and can choose the wrong order."], "structure": {"cell": {"a": 3.997, "c": 5.521}, "sites": [["Pr", "1a", 0, 0, 0], ["Cr", "2e", 0, 0.5, 0.5], ["Si", "2h", 0.5, 0.5, 0.2259], ["C", "1b", 0, 0, 0.5]], "relaxed_in": "r²SCAN", "starting_structure": "a calculated one from the Materials Project"}, "values": {"plasma_frequency_eV": 2.23, "rms_fermi_velocity_1e5_m_per_s": 2.5, "resistivity_times_mean_free_path_1e-16_ohm_m2": 28.6, "lowest_plasma_frequency_eV": 2.08, "highest_plasma_frequency_eV": 2.3, "resistivity_times_mean_free_path_along_best_axis_1e-16_ohm_m2": 25.0, "resistivity_times_mean_free_path_along_worst_axis_1e-16_ohm_m2": 40.0}, "ground_state": {"method": "r²SCAN", "program": "our DFT code", "energy_above_hull_meV_per_atom": 34, "magnetic_order_without_4f_moments": "antiferromagnetic"}, "notes_on_the_results": {"notes": ["The plasma frequency is 2.30 eV in the ab plane and 2.08 along c, with a root mean square of 2.23. On their own k-mesh, these sums have 0.45 states per eV and atom at the Fermi level.", "The resistivity times λ is 25.0 × 10⁻¹⁶ Ω m² in the ab plane and 40.0 along c, with a harmonic mean of 28.6."]}, "run_times": {"this_property": ["Our DFT code, r²SCAN single point with band energies, 11 runs (12 atoms, 486 k-points, spin-polarised): from 12 s (bands at 50 k-points) to 36 s (bands at 767 k-points) on 16 vCPUs (AMD EPYC), summing to 4.6 min.", "BoltzTraP2, band interpolation and Boltzmann transport, 5 runs (12 atoms, 12 bands): from 4 s (50 irreducible k-points) to 32 s (1,887 irreducible k-points) on 4 vCPUs (AMD EPYC), summing to 53 s.", "Together these used 77 vCPU-minutes."]}}